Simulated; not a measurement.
{"formula": "NaF", "space_group": "Fm-3m", "property": "the optical frequencies, with the atoms that move in each", "method": {"name": "lattice dynamics at Γ, starting from the crystal as relaxed in r²SCANh", "program": "our DFT code", "run_in": "r²SCANh", "as_run": ["Our DFT code calculated the vibrations at Γ by perturbation theory in r²SCANh, for the relaxed crystal."], "in_general": "The harmonic frequencies at the zone centre of the primitive cell are calculated in the ground state's own method and magnetic order, for a metal or an insulator. They leave out the longitudinal shift, anharmonicity and the rest of the zone, so they can't show that a crystal is stable. Against 15 or more crystals' measurements, r²SCAN's and HSE06's highest frequency was typically 2 or 3% off, more if soft. Our DFT code gives the force constants, or VASP the forces on displaced atoms, from which our own scripts take them. The scripts impose the crystal's symmetry and the acoustic sum rule, and find the modes."}, "notes": ["Our DFT code calculated the vibrations at Γ by perturbation theory in r²SCANh, for the relaxed crystal."], "structure": {"cell": {"a": 4.582}, "sites": [["Na", "4a", 0, 0, 0], ["F", "4b", 0.5, 0.5, 0.5]], "relaxed_in": "r²SCANh", "starting_structure": "a measured one from the Crystallography Open Database"}, "values": {"lowest_optical_vibration_at_Γ_in_cm⁻¹": 264, "highest_vibration_at_Γ_without_the_longitudinal_shift_in_cm⁻¹": 264}, "notes_on_the_results": {"notes": ["Optical vibrations at Γ in cm⁻¹: 264 (×3). Its kinetic energy is 55% F and 45% Na. In a polar crystal these are the transverse frequencies.", "Each element's frequency in cm⁻¹, if one of its atoms moved in every primitive cell, all in step, with the other atoms held, as a root mean square over sites and directions: Na 177 and F 195. That leaves out the forces between an atom and its own copies, the nearest 3.2 Å away, so an atom that moved alone could be far faster. The root mean square of all the frequencies at Γ, with the three acoustic ones as zero, is 187 cm⁻¹."]}, "run_times": {"this_calculation": ["Our DFT code, r²SCANh DFPT Γ-point phonons with their ground state (2 atoms, 7×7×7 k-mesh): 10 s on 16 vCPUs (Intel Xeon)."]}}